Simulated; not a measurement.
{"formula": "Cs2Al2O(PO4)2", "space_group": "P-1", "property": "lattice thermal conductivity", "of": {"temperature_K": 600}, "method": {"name": "the phonons' Boltzmann equation with three-phonon, four-phonon and isotope scattering, and wave-like tunnelling between branches, on forces from r²SCAN", "program": "The DFT code, phono3py 4.13 and FourPhonon 1.3, with our own scripts for the force constants", "known_error": "In our tests near 300 K, some in PBEsol, crystals that were too anharmonic for this method or had imaginary modes came out at 0.3 to 4 times the measured value."}, "notes": ["The crystal is taken as perfectly ordered, and any mixing of its elements on one kind of site, as in a solid solution, would usually lower the conductivity, and greatly if their masses differ widely.", "Wavevectors q are in the reciprocal axes of the conventional cell.", "The remaining notes are on the crystal's structure and ground state.", "The gap in r²SCAN is typically 20 to 30% too narrow, by our tests."], "caution": "Some of these results are doubtful; see the notes after them.", "values": {"conductivity_W_per_m_K": null}, "structure": {"cell": {"a": 4.928, "b": 7.148, "c": 8.073, "alpha": 96.43, "beta": 106.9, "gamma": 108.73}, "sites": [["Cs", "2i", 0.2278, 0.7983, 0.6504], ["Al", "2i", 0.1525, 0.2362, 0.969], ["P", "2i", 0.384, 0.6488, 0.2256], ["O", "1a", 0, 0, 0], ["O", "2i", 0.0893, 0.696, 0.2002], ["O", "2i", 0.2804, 0.4143, 0.1724], ["O", "2i", 0.4001, 0.2643, 0.5876], ["O", "2i", 0.4805, 0.2605, 0.9125]], "relaxed_in": "r²SCAN", "starting_structure": "a calculated one from the Materials Project"}, "ground_state": {"method": "r²SCAN", "program": "dft", "energy_above_hull_meV_per_atom": 0, "magnetic_order": "none"}, "notes_on_the_results": {"notes": ["The conductivity isn't settled, since the calculation gives its phonons a mean width of 15.6% of their frequencies, counting none as over 100%, which is too wide for the method, whose limit is 8%. That width may be the method's error, since the crystal has stiff bonds, with phonons up to 1233 cm⁻¹, and where such bonds swing, as in a molecular ion, this method can overstate four-phonon scattering. Without four-phonon scattering, whose calculated rates are unsure once they are so high, the mean width would be 5.2%. The fitted force constants give no imaginary phonon.", "The solution itself came to 0.99 W/(m K), as a mean over directions. That and the figures below may be far off, and count as no values. In our tests, crystals that were too anharmonic mostly came out at 0.4 to 0.9 times their measured conductivities, but CuI at 4 times. The force constants were fitted to the forces in 142 randomly displaced supercells, with Born charges found by perturbation theory with r²SCAN.", "By direction, the solution came to 1.12 W/(m K) along a, 1.18 along b and 0.67 along c, and its principal values are 0.62, 1.10 and 1.24. The lowest lies 5° from the normal to a and b.", "The heat capacity is 2.15 MJ/(m³ K). In displacements as large as classical thermal motion's, the cubic forces are 20% of the harmonic ones. The strongest bonds set that figure, which says little of a loosely held atom. Over all the modes, most of which carry little heat, the phonons' widths are on average 15.6% of their frequencies, and would be 5.2% without four-phonon scattering. Four-phonon collisions make 39% of the scattering of those that carry the heat.", "Half of the heat is carried by phonons below 148 cm⁻¹, and nine tenths below 598, in a spectrum that reaches 1233 and whose widest gap runs from 743 to 1001. Half is carried by free paths of over 0.80 nm, in modes that hold 6.4% of the heat capacity. Half is carried by phonons that are faster than 2.1 km/s, and half by those that live longer than 0.40 ps. These medians follow whichever modes still carry the heat, so more scattering can raise them.", "By frequency, in steps of 100 cm⁻¹ from zero, the shares of the heat are 44, 14, 10, 10, 5, 9 and 6%, with 3% above 700. By branch, counted from the lowest at each wavevector, the first 6 carry 16, 12, 8, 2, 2 and 2%, and the other 39 together 59%.", "These are the 8 modes with the largest shares of the heat on this mesh of 539 wavevectors, each with its number of equivalent wavevectors, its frequency, speed and lifetime, and their joint share: branch 3 at q = (0, 0, 1/7), ×2, 22 cm⁻¹, 3.5 km/s, 5.9 ps, 1.8%; branch 1 at q = (0, 0, 1/7), ×2, 13 cm⁻¹, 2.4 km/s, 12 ps, 1.7%; branch 3 at q = (1/11, 0, 0), ×2, 30 cm⁻¹, 3.9 km/s, 3.2 ps, 1.3%; branch 1 at q = (0, 1/7, 0), ×2, 13 cm⁻¹, 1.7 km/s, 14 ps, 1.2%; branch 1 at q = (1/11, 0, −1/7), ×2, 16 cm⁻¹, 2.1 km/s, 8.5 ps, 1.0%; branch 2 at q = (1/11, 0, 1/7), ×2, 27 cm⁻¹, 3.9 km/s, 3.1 ps, 1.0%; branch 3 at q = (1/11, −1/7, 0), ×2, 32 cm⁻¹, 3.8 km/s, 2.2 ps, 0.9%; branch 2 at q = (1/11, 0, −1/7), ×2, 19 cm⁻¹, 2.6 km/s, 4.9 ps, 0.9%. The modes nearest Γ also stand for the longer waves that the mesh misses, so their shares, and those of the lowest frequencies, depend on the mesh. The four-phonon rates are sampled at random, so the lifetime and share of a mode that is scattered mostly that way can be far off.", "It would be 40% higher without four-phonon scattering, the same with one isotope of each element, and the same by relaxation times, which treat every collision as resisting the flow. Tunnelling between modes gives 58% of it, or 0.57 W/(m K), which is left out of the shares of the heat above. Our own correction for the longest sound waves, which phono3py's mesh samples poorly, gives 3% of the conductivity. In grains of 100 nm, whose walls scatter every phonon, it is 0.97 W/(m K), or 98% as much. That includes 0.57 W/(m K) of tunnelling, which was calculated again with the walls' scattering added to the modes' widths. Of the heat in those grains, tunnelling aside, half is carried below 162 cm⁻¹ and nine tenths below 601, and the lowest three branches carry 33%. With tunnelling, the conductivity within such a grain is 1.10 W/(m K) along a, 1.16 along b and 0.66 along c. Tunnelling isn't calculated again for the mean values without four-phonon scattering and with one isotope of each element, but is held at 0.57 W/(m K).", "By the fitted force constants, the lowest optical mode at Γ is 40 cm⁻¹, moving the atoms mostly along a, with 81% of its kinetic energy on Cs and 17% on O; and the lowest mode of the waves that double the cell, at q = (1/2, 1/2, 1/2), is 23 cm⁻¹, with 58% of its kinetic energy on Cs and 29% on O. Under 40 cm⁻¹ the fit can be off by tens of cm⁻¹, and can hide a weak instability. A mode can be low because its atoms are heavy, so these shares needn't show which atom is held most loosely.", "At 600 K its phonons are strongly damped. Heat then also shifts their frequencies, which is left out, and can change the value by a third or more. The widths and the four-phonon share may be too high, and the conductivity too low, since the crystal has stiff bonds, with phonons up to 1233 cm⁻¹, and where such bonds swing, as in a molecular ion, this method can overstate four-phonon scattering.", "A separate calculation of its harmonic spectrum, by frozen waves, found no imaginary mode at its own wavevectors."]}, "run_times": {"this_property": ["Drawing of randomly displaced supercells: 2 s on 4 vCPUs (Intel Xeon).", "r²SCAN single point, 82 runs: from 8 s (75 atoms, 3 k-points) to 16 s (75 atoms, 6 k-points) on 16 vCPUs, summing to 16 min.", "r²SCAN single point, 64 runs: from 14 s (45 atoms, 4 k-points) to 28 s (45 atoms, 2×2×2 k-mesh) on 4 vCPUs (AMD EPYC), summing to 23 min.", "r²SCAN DFPT permittivity and Born charges with their ground state (15 atoms, 48 k-points, further k-points of its own for the field's response): 17 s on 16 vCPUs (AMD EPYC).", "phono3py and FourPhonon, phonon Boltzmann transport with three-phonon scattering and randomly sampled four-phonon processes, after a fit of force constants to given forces (15 atoms, 539 three-phonon q-points): 8.6 min on 16 vCPUs (AMD EPYC).", "Together these used 8.1 vCPU-hours."]}}